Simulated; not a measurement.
{"formula": "BaAl2Te4", "space_group": "P4/nbm", "property": "surface energy and band edges", "of": {"face": "(1 0 0)", "termination": "2 Te, with BaAl2 at 1.43 Å beneath it as cut"}, "method": {"name": "r²SCAN+rVV10 on a slab, with HSE06 for the band edges that are marked so", "program": "dft", "known_error": "In our tests on ten faces, ionisation energies were on average 0.4 eV off in HSE06 and 0.8 in r²SCAN, and up to 1.1 and 1.7 too low (MgO), and seven faces' affinities 0.3 and 0.4 eV off on average, and up to 0.9 and 1.2; the surface energy is untested."}, "notes": ["The cut breaks 7.0 Ba–Te (3.60 Å) bonds per nm², for the two new faces together.", "The slab is bare and stoichiometric. A learned potential (PET-OMat) chose its cut and starting positions, from which r²SCAN+rVV10 relaxed it, with its middle held. A reconstruction may have been missed.", "The remaining notes are on the crystal's structure and ground state.", "The gap in r²SCAN+rVV10 is typically 20 to 30% too narrow, by our tests.", "With spin–orbit coupling a gap in r²SCAN+rVV10 is usually too narrow, so it needn't be nearer the real one than the gap without."], "values": {"surface_energy_J_per_m2": 0.32, "ionisation_energy_eV": 5.72, "electron_affinity_eV": 3.79, "ionisation_energy_hse06_eV": 5.92, "electron_affinity_hse06_eV": 3.66, "gap_at_face_eV": 1.93, "tensile_surface_stress_averaged_over_directions_N_per_m": 0.5, "outer_atoms_move_out_from_slab_middle_A": {"Te": 0.05}}, "structure": {"origin_choice": 2, "cell": {"a": 8.551, "c": 6.709}, "sites": [["Ba", "2a", 0.25, 0.25, 0], ["Al", "2c", 0.75, 0.25, 0], ["Al", "2d", 0.75, 0.25, 0.5], ["Te", "8m", 0.0821, 0.9179, 0.2513]], "relaxed_in": "r²SCAN+rVV10", "starting_structure": "a measured one from the Crystallography Open Database", "slab": {"atoms": 42, "thickness_A": 25.7, "surface_cell": {"a": 6.71, "b": 8.55, "gamma": 90.0}}}, "ground_state": {"method": "r²SCAN+rVV10", "program": "dft", "energy_above_hull_meV_per_atom": 0, "magnetic_order": "none"}, "notes_on_the_results": {"notes": ["The values leave out spin–orbit coupling, which takes the crystal's gap from 1.93 to 1.69 eV, and can move both band edges."]}, "run_times": {"this_property": ["The learned potential PET-OMat, first guess at the structure, which DFT may not use (14 atoms): 12 s on 4 vCPUs (AMD EPYC).", "The learned potential PET-OMat, screening and relaxations of candidate slabs, 3 runs (at most 128 atoms): from 42 s (1 face) to 7.6 min (12 faces) on 16 vCPUs, summing to 9.3 min.", "r²SCAN+rVV10 relaxation in a fixed cell, 7 runs (cell with vacuum): from 26 s (42 atoms, 3 k-points, 5 steps) to 97 s (84 atoms, 4 k-points, 4 steps) on 16 vCPUs (AMD EPYC), summing to 6.5 min.", "r²SCAN+rVV10 single point, 8 runs (cell with vacuum): from 15 s (28 atoms, 9 k-points) to 77 s (70 atoms, 6 k-points) on 16 vCPUs (AMD EPYC), summing to 5.8 min.", "r²SCAN+rVV10 single point, 5 runs: from 7 s (14 atoms, 3×3×3 k-mesh) to 45 s (56 atoms, 1 k-point, cell with vacuum) on 4 vCPUs (AMD EPYC), summing to 2.0 min.", "r²SCAN+rVV10 single point with band energies, 3 runs (cell with vacuum): from 56 s (42 atoms, 9 k-points, bands at 20 k-points) to 3.5 min (84 atoms, 4 k-points, bands at 12 k-points) on 16 vCPUs (AMD EPYC), summing to 6.9 min.", "r²SCAN+rVV10 single point with band energies, 2 runs (14 atoms, bands at 1 k-point): 8 s (36 k-points) and 8 s (3×3×3 k-mesh) on 4 vCPUs (AMD EPYC).", "HSE06 single point with band energies (14 atoms, 36 k-points, bands at 1 k-point): 29 s on 16 vCPUs (AMD EPYC).", "HSE06 single point, 3 runs (cell with vacuum): from 4.8 min (56 atoms, 1 k-point) to 16 min (42 atoms, 2 k-points) on 16 vCPUs (AMD EPYC), summing to 31 min.", "Together these used 16 vCPU-hours.", "These runs were for 4 cuts of its faces together."]}}